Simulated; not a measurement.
{"formula": "SrBi2O6", "space_group": "P-31m", "property": "core-level binding energy in X-ray photoemission", "of": {"line": "Bi 4f7/2"}, "method": {"name": "HSE06 without the valence electrons' spin–orbit coupling, with a core electron taken out of one atom in a supercell of 54 atoms, and the valence electrons relaxed (ΔSCF)", "program": "dft", "known_error": "In our tests without moments, this calculation in HSE06 put 15 measured lines of elements past Ti too low by 0.4 to 2.8 eV, so only differences between one element's crystals should be set against measurements."}, "notes": ["The hole leaves the supercell charged. The DFT code adds 0.52 eV for its periodic images, with the electrons' permittivity of 3.2 to 4.5 that it gives in r²SCAN.", "Counted from the valence band's top, an energy tells as much of that top as of the atom's charge, and a spectrum that is counted from the Fermi level would lie higher.", "The energies are the calculation's own, with no measured line to set their scale. In the supercell, the DFT code's search for a lower state of the electrons was off. Satellites, vibrations and surfaces are left out.", "The remaining notes are on the crystal's structure and ground state.", "The gap in r²SCAN is typically 20 to 30% too narrow, by our tests."], "caution": "The crystal's structure or ground state is in some doubt; see the notes after the results.", "structure": {"cell": {"a": 5.571, "c": 5.368}, "sites": [["Sr", "1a", 0, 0, 0], ["Bi", "2d", "1/3", "2/3", 0.5], ["O", "6k", 0.3707, 0, 0.283]], "relaxed_in": "r²SCAN", "starting_structure": "a measured one from the Crystallography Open Database"}, "values": {"binding_energy_from_the_valence_band_top_eV": 154.43, "counted_from": "the valence band's top"}, "ground_state": {"method": "r²SCAN", "program": "dft", "energy_above_hull_meV_per_atom": 21, "magnetic_order": "none"}, "notes_on_the_results": {"notes": ["The same calculation in plain r²SCAN gives 156.43 eV. Part of that difference is the core's own, and alike in all of the element's crystals.", "The remaining notes are on the crystal's structure and ground state.", "Learned potentials relaxed some other structures of this formula and put them higher, and DFT didn't calculate them, so one may still be lower."]}, "run_times": {"this_property": ["HSE06 single point (9 atoms, 108 k-points): 30 s on 16 vCPUs (AMD EPYC).", "r²SCAN DFPT permittivity and Born charges with their ground state (9 atoms, 150 k-points, 288-point k-mesh for the field's response in a reduced basis): 52 s on 16 vCPUs (AMD EPYC).", "pydefect, image-charge correction: 2 s on 4 vCPUs (AMD EPYC).", "HSE06 ΔSCF core-level binding energy from a ground state and a spin-polarised core-hole run (54 atoms, 18 k-points): 17 min on 32 vCPUs (AMD EPYC).", "r²SCAN single point (9 atoms, 108 k-points): 4 s on 4 vCPUs (Intel Xeon).", "r²SCAN ΔSCF core-level binding energy from a ground state and a spin-polarised core-hole run (54 atoms, 18 k-points): 37 s on 16 vCPUs (AMD EPYC).", "Together these used 9.7 vCPU-hours."]}}